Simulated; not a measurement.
{"formula": "K2GaTiCl6", "space_group": "P-1", "property": "relaxed structure and formation energy", "method": {"name": "r²SCAN+U+rVV10 (U = 1.4 eV on Ti)", "program": "dft", "known_error": "On oxides and halides with a U in our tests, it missed measured formation enthalpies by 0.03 eV per atom and volumes by 2% on average. Its competing phases and elements may have used any of our builds. Put on one zero, their energies agreed within 0.13 meV per atom in nine of ten, but about one magnetic run in fifty ended in another state."}, "notes": ["A learned potential took the relaxation's first steps, and DFT finished it. No distortion of lower symmetry was looked for, except any that an order of spins or orbitals brings, so the crystal may be unstable against one.", "The hull is built from a list of measured and predicted phases of these elements, in the same method. Most of those were relaxed by a learned potential and then loosely by DFT, which in a few left the potential's cell as it was.", "The energies of the metals with a U, and of O₂, F₂ and Cl₂, each have a shift that is fitted to measured formation enthalpies.", "A label such as Cl1 counts that element's sites, in the structure's order.", "The formation energy is relative to bcc K, α-Ga, Ti's fitted energy and Cl₂'s fitted energy.", "Our list of phases has no other structure of this formula, so none was compared.", "Its gap is called direct or indirect in the zone of the magnetic cell, which is twice as large as the crystal's primitive cell and folds its bands.", "In our tests on five chlorides and bromides, the gap in r²SCAN with a U was up to 1.5 eV too narrow.", "r²SCAN+U+rVV10 can choose the wrong magnetic order, or give one to a crystal that really has none.", "A U can give moments to a compound with one d electron that really has none, as it does the metal SrVO₃, and VO₂, whose ions really pair.", "With a U, an order of the d orbitals can distort a crystal far more than it really does."], "caution": "Some of these results are doubtful; see the notes after them.", "structure": {"cell": {"a": 6.867, "b": 7.079, "c": 7.376, "alpha": 62.87, "beta": 62.95, "gamma": 63.49}, "sites": [["K", "2i", 0.2594, 0.2284, 0.2679], ["Ga", "1a", 0, 0, 0], ["Ti", "1h", 0.5, 0.5, 0.5], ["Cl", "2i", 0.1774, 0.3585, 0.6722], ["Cl", "2i", 0.2721, 0.7951, 0.6697], ["Cl", "2i", 0.3685, 0.7489, 0.1868]], "relaxed_in": "r²SCAN+U+rVV10 (U = 1.4 eV on Ti)", "before_relaxation": {"source": "a calculated one from the Alexandria database", "space_group": "R-3", "cell": {"a": 7.558, "c": 17.544}, "sites": [["K", "6c", 0, 0, 0.2643], ["Ga", "3a", 0, 0, 0], ["Ti", "3b", 0, 0, 0.5], ["Cl", "18f", 0.0423, 0.4385, 0.2466]]}}, "values": {"formation_energy_eV_per_atom": -1.81, "energy_above_hull_meV_per_atom": 70, "band_gap_eV": 1.8, "gap_is_direct": false, "least_direct_gap_eV": 1.85, "density_g_per_cm3": 2.5, "volume_Å3_per_atom": 27.1, "magnetic_order": "antiferromagnetic", "kind_of_order_is_decided_in_this_method": false, "net_moment_μB_per_formula_unit": 0.0, "dimensions_of_bonding": 3, "is_polar": false, "nearest_neighbours_Å": {"Ti–Cl": 2.41, "Ga–Cl": 2.86, "K–Cl": 3.14}, "neighbours": {"K": "8 Cl at 3.14 to 3.81 Å [3 more Cl at 4.24 to 4.36 Å]", "Ga": "6 Cl (2 at 2.86, 2 at 2.87 and 2 at 2.90 Å) [GaCl₆ octahedron, angles 81 to 99°]", "Ti": "6 Cl (2 at 2.41, 2 at 2.45 and 2 at 2.46 Å) [TiCl₆ octahedron]", "Cl1": "1 Ti at 2.41 Å, 1 Ga at 2.87 Å and 2 K at 3.14 and 3.25 Å", "Cl2": "1 Ti at 2.46 Å, 1 Ga at 2.86 Å and 3 K (1 at 3.15, 1 at 3.37 and 1 at 3.54 Å)", "Cl3": "1 Ti at 2.45 Å, 1 Ga at 2.90 Å and 3 K (1 at 3.14, 1 at 3.41 and 1 at 3.81 Å)"}, "lowest_mixture_of_other_formulas": [{"formula": "K3TiCl6", "space_group": "P2_1/c", "share_of_atoms": 0.5, "formation_energy_eV_per_atom": -2.157, "structure_is_from": "the Materials Project"}, {"formula": "KGaCl3", "space_group": "P-3", "share_of_atoms": 0.25, "formation_energy_eV_per_atom": -1.687, "structure_is_by_analogy": true}, {"formula": "TiCl3", "space_group": "P-1", "share_of_atoms": 0.2, "formation_energy_eV_per_atom": -1.898, "structure_is_from": "the Materials Project"}, {"formula": "Ga", "share_of_atoms": 0.05}], "energy_above_that_mixture_meV_per_atom": 70}, "notes_on_the_results": {"notes": ["The lowest orders that were compared lie within 1 meV per magnetic atom of each other, so in this method the crystal would order only below about 10 K, if at all, unless other pairs of spins couple more strongly.", "The crystal's relaxation began in space group R-3 with 10 atoms in the primitive cell, and didn't keep that symmetry.", "Through its 6 Cl, Ga shares corners with 6 Ti. Through its 6 Cl, Ti shares corners with 6 Ga. That count leaves out K.", "The magnetic order is undecided, since the lowest states are too close to rank with confidence.", "The gap depends on the order: in r²SCAN+U+rVV10 and on the same k-points, another state, with a net moment of 1.0 μB per formula unit, has a gap that is 0.13 eV narrower.", "Occupations of the d shells' natural orbitals, out of 1 for each spin, with U = 1.4 eV on Ti: Ti, majority 0.99, 0.28, 0.24, 0.11, 0.10 and minority 0.24, 0.22, 0.09 × 2, 0.06.", "The electrons with a U may settle in several states, and this is the lowest that a search found in this cell. The orbitals with a U have less symmetry than the starting structure, and the atoms were free to follow."]}, "run_times": {"relaxation_and_ground_state": ["The learned potential PET-MAD, first guess at the structure, which DFT may not use (10 atoms): 12 s on 4 vCPUs (AMD EPYC).", "r²SCAN+U+rVV10 single point, 7 runs (10 atoms): from 9 s (36 k-points, light settings) to 53 s (50 k-points, spin-polarised) on 4 vCPUs (Intel Xeon), summing to 3.0 min.", "r²SCAN+U+rVV10 single point, 13 runs (spin-polarised, light settings): from 8 s (20 atoms, 12 k-points) to 25 s (20 atoms, 18 k-points) on 16 vCPUs (Intel Xeon), summing to 3.4 min.", "r²SCAN+U+rVV10 search for the lowest filling of the orbitals, 3 runs (spin-polarised, light settings): from 2.2 min (20 atoms, 6 k-points) to 3.6 min (10 atoms, 2×2×2 k-mesh) on 4 vCPUs (Intel Xeon), summing to 8.9 min.", "r²SCAN+U+rVV10 relaxation, 5 runs (spin-polarised): from 37 s (10 atoms, 50 k-points, 9 steps) to 60 s (20 atoms, 72 k-points, 2 steps) on 16 vCPUs (Intel Xeon), summing to 4.0 min.", "r²SCAN+U+rVV10 single point with band energies, 2 runs (20 atoms, 72 k-points, spin-polarised): 33 s (bands at 36 k-points) and 71 s (bands at 89 k-points) on 16 vCPUs (Intel Xeon).", "Together these used 3.2 vCPU-hours."]}}